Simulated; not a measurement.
{"formula": "TlRuBrCl6", "space_group": "P1", "property": "Mössbauer parameters", "of": {"nucleus": "99Ru"}, "method": {"name": "r²SCAN+rVV10", "program": "dft", "known_error": "In our tests its isomer shifts missed 11 measured ones by 0.06 mm/s on average, of a range of 1.9."}, "notes": ["The parameters are for atoms at rest. Velocities are for the γ ray of 89.4 keV. The coupling is eQVzz, for the excited level's tabulated quadrupole moment Q of +231 mb (Stone, IAEA, INDC(NDS)-0833, 2021).", "The hyperfine field rests on the calculated magnetic order, leaves out its orbital and dipolar parts, which can be as large, and isn't given as a value. In our tests on two oxides, with parallel spins, it was 0.9 and 2.9 times the measured one.", "The isomer shift is against Ru metal, from the density at the nucleus by a straight line that is fitted to the measured shifts of 11 sites. Four of those are complex ions, which we calculated in salts of our own choice. We haven't compared this nucleus's calculated couplings with measured ones.", "Spin–orbit coupling is left out, which can move the gradients at and beside Tl. In our tests it moved some heavy elements' by next to nothing, and Bi's in Bi₂Se₃ by over half.", "The gradients are those of the magnetic state, whose order, uneven filling of the orbitals or slight distortion can give a site a gradient or an asymmetry that the structure's symmetry forbids.", "The gradient at Ru depends on how its open d shell is filled, which spin–orbit coupling, left out here, can change. In our tests on four salts of Fe with nearly degenerate d orbitals, the splittings were mostly 1.6 to 3 times too large.", "The remaining notes are on the crystal's structure and ground state.", "Without a U, the gap in r²SCAN+rVV10 of a compound with moments on an open d shell can be several times too narrow.", "The magnetic orders were compared without spin–orbit coupling, which is strong on Ru, and can change which is lowest.", "r²SCAN+rVV10 can choose the wrong magnetic order, or give one to a crystal that really has none."], "caution": "The crystal's structure or ground state is in some doubt; see the notes after the results.", "structure": {"cell": {"a": 7.169, "b": 6.555, "c": 6.861, "alpha": 67.93, "beta": 66.58, "gamma": 66.43}, "sites": [["Tl", "1a", 0, 0, 0], ["Ru", "1a", 0.3949, 0.3744, 0.742], ["Br", "1a", -0.0024, 0.9921, 0.5093], ["Cl", "1a", 0.099, 0.475, 1.0279], ["Cl", "1a", 0.1834, 0.359, 0.5748], ["Cl", "1a", 0.3521, 0.7706, 0.5394], ["Cl", "1a", 0.4571, 0.9919, 0.9318], ["Cl", "1a", 0.6154, 0.4278, 0.8721], ["Cl", "1a", 0.6797, 0.2783, 0.4294]], "relaxed_in": "r²SCAN+rVV10", "starting_structure": "a calculated one from the Alexandria database"}, "values": {"sites": {"Ru": {"isomer_shift_mm_per_s": -0.36, "quadrupole_coupling_mm_per_s": 1.01, "Vzz_1e21_V_per_m2": 13.0, "asymmetry": 0.21, "Vzz_axis": "at 20° to its shortest bond (to Cl)", "contact_hyperfine_field_T": null}}}, "ground_state": {"method": "r²SCAN+rVV10", "program": "dft", "energy_above_hull_meV_per_atom": 84, "magnetic_order": "antiferromagnetic"}, "notes_on_the_results": {"notes": ["At Ru the calculation gives a contact hyperfine field of size 30.8 T.", "By Löwdin's projections, Ru's d orbitals hold 6.59 electrons, and dxy + dx²−y² − (dxz + dyz)/2 − dz² is +0.50, with z along the axis of Vzz. These counts move charge from anions to cations, so they compare only between sites with like neighbours, and to about 0.03 electron. A positive imbalance makes Vzz more positive, but uneven p orbitals, which aren't counted, often outweigh it.", "The remaining notes are on the crystal's structure and ground state.", "The crystal's relaxation moved far from the starting structure.", "The crystal's strongest bonds, judged by their lengths, formed layers before its relaxation, and now form a three-dimensional network."]}, "run_times": {"this_property": ["r²SCAN+rVV10 single point with electric field gradients (18 atoms, 75 k-points, spin-polarised): 69 s on 16 vCPUs (Intel Xeon).", "r²SCAN+rVV10 single point (18 atoms, 75 k-points, spin-polarised): 97 s on 16 vCPUs (Intel Xeon).", "Together these used 44 vCPU-minutes."]}}